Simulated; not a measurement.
{"material": "amorphous Si₅₉Na₃₃B₈ oxide", "nominal_atomic_percent": {"B": 3.25, "Na": 13.39, "O": 59.43, "Si": 23.94}, "how_its_cells_were_made": "The learned potential PET-MAD-S 1.6 cooled 6 melts of about 99 atoms (starting temperature 4100 to 4300 K) at 110 to 120 K/ps, with its pressure corrected to DFT's, to 45% of their starting temperature, and then to 300 K in a few ps. VASP, in r²SCAN+rVV10 without spin, then relaxed each glass's atoms and volume at 0 K. Springs kept the hot anions from pairing. So fast a quench leaves more disorder than a real glass has, and the composition may really crystallise or unmix.", "caution": "Some of these results are doubtful; see the notes after them.", "cell": "Number 3 of 6. One cell's values scatter about the glass's.", "atoms_in_the_cell": {"B": 3, "Na": 13, "O": 57, "Si": 23}, "structure": {"method": "A learned potential's quench, last relaxed in r²SCAN+rVV10 by our DFT code.", "cubic_cell_side_angstrom": 11.058, "positions_angstrom": {"B": [[0.39, 6.61, 2.33], [3.52, 1.01, 4.42], [0.8, 0.31, 10.23]], "Na": [[1.12, 0.83, 1.98], [8.13, 5.07, 8.75], [4.07, 10.89, 9.33], [3.24, 9.7, 1.74], [4.08, 3.1, 1.93], [7.48, 9.83, 6.74], [10.19, 3.89, 3.83], [10.51, 9.1, 1.21], [1.56, 8.9, 9.33], [9.48, 1.68, 1.24], [4.78, 9.12, 4.8], [7.32, 9.25, 3.06], [8.91, 10.38, 9.84]], "O": [[7.9, 3.09, 4.53], [6.58, 1.21, 5.92], [5.51, 10.49, 7.56], [0.51, 8.22, 6.84], [3.04, 5.66, 3.18], [2.58, 0.17, 3.66], [10.92, 0.29, 0.03], [8.19, 7.34, 9.95], [6.61, 3.66, 0.18], [1.84, 3.42, 7.21], [2.24, 6.5, 5.62], [4.53, 1.93, 7.34], [6.4, 4.3, 2.7], [0.15, 2.15, 5.7], [10.8, 8.1, 10.31], [6.13, 3.98, 7.94], [9.0, 0.77, 5.23], [8.79, 4.22, 1.5], [7.92, 5.69, 4.34], [5.66, 1.41, 1.2], [9.93, 6.67, 8.17], [4.53, 1.57, 3.49], [10.49, 1.63, 3.23], [4.39, 6.89, 9.52], [7.19, 6.07, 6.79], [0.27, 10.69, 4.92], [7.94, 1.3, 10.8], [1.08, 9.43, 2.69], [7.1, 6.19, 0.96], [10.21, 6.39, 1.8], [0.26, 4.07, 1.12], [2.24, 2.25, 0.84], [9.29, 7.39, 5.79], [7.13, 0.85, 3.33], [4.06, 7.06, 1.12], [9.29, 9.25, 7.8], [8.29, 8.67, 1.2], [5.58, 1.94, 9.69], [2.8, 4.77, 0.71], [5.27, 10.15, 2.67], [2.26, 5.74, 8.43], [9.84, 5.48, 10.4], [5.76, 4.46, 5.29], [2.33, 9.03, 5.09], [3.46, 9.13, 10.63], [2.81, 2.11, 5.06], [0.53, 6.34, 3.66], [1.28, 3.73, 9.81], [3.76, 3.73, 9.03], [6.85, 8.13, 5.04], [1.44, 6.87, 1.5], [6.0, 8.33, 10.97], [3.02, 8.04, 7.5], [1.36, 4.2, 4.73], [4.54, 5.93, 7.08], [1.7, 0.17, 9.37], [4.18, 0.18, 5.41]], "Si": [[1.86, 5.67, 4.32], [7.2, 4.64, 1.31], [4.45, 7.92, 10.8], [6.97, 4.39, 4.22], [2.25, 4.12, 8.59], [9.8, 7.05, 9.76], [7.78, 6.93, 5.45], [5.88, 5.11, 6.78], [1.52, 10.06, 4.07], [10.06, 5.06, 0.87], [5.02, 2.88, 8.52], [5.59, 0.64, 2.66], [2.87, 6.11, 1.6], [3.58, 6.65, 8.16], [5.19, 0.62, 6.59], [10.53, 1.03, 4.7], [6.56, 1.99, 11.01], [1.67, 3.61, 0.34], [9.97, 7.99, 7.16], [1.96, 7.98, 6.24], [1.6, 2.88, 5.7], [7.63, 1.47, 4.74], [7.44, 7.7, 0.31]]}}, "density": {"method": "The volume that VASP's r²SCAN+rVV10 gave after the learned potential's quench.", "known_error": "It was 4% from the measured density (root mean square) in 45 oxide glasses and dense films.", "g_per_cm3": 2.32}, "thermal_conductivity": {"method": "Calculated by the harmonic theory of Allen and Feldman, in r²SCAN+rVV10 without spin, by our plane-wave PAW DFT code. That relaxed the cell's atoms again at its volume, to 0.003 eV/Å, and found its force constants by perturbation theory, at 500 eV and Γ. They were interpolated to 4×4×4 wavevectors, with the long-ranged forces of the Born charges. A mode's diffusivity sums its couplings to the others by the heat flux, and we gave that sum's delta function a Gaussian's standard deviation of 1.4 meV, which is four spacings of the lower half of the modes. The modes have Bose–Einstein statistics, and the structure is frozen at every temperature. Anharmonicity, the long free paths of sound waves, any electrons' heat and a film's interfaces are left out.", "known_error": "It usually reads low, and it failed its check on films. For about 55 bulk oxide glasses at room temperature, it gave a median 0.8 of the measured value, and 0.65 to 1.1 for eight in ten. About a quarter of those were measured as diffusivities, which we multiplied by our own heat capacities. For 19 oxide and nitride films the median was 0.8 too, but that range was 0.5 to 1.6, and it predicted the changes between one laboratory's films no better than assuming none. In–Zn and In–Ga–Zn oxides read 0.45 to 0.75, and no oxide of Hf or Zr could be checked. Other temperatures are nearly unchecked, and the cold values can be much lower still, as Si₃N₄'s was at 100 K.", "at_300_k_w_per_m_k": 0.801, "along_x_y_and_z_at_300_k_w_per_m_k": [0.832, 0.674, 0.896], "by_temperature_w_per_m_k": {"100 K": 0.431, "150 K": 0.581, "200 K": 0.68, "250 K": 0.749, "300 K": 0.801, "400 K": 0.87, "500 K": 0.913, "600 K": 0.941}}, "dielectric_response": {"method": "Perturbation theory in r²SCAN+rVV10 by our DFT code, on a shifted 2×2×2 mesh, with the ions' part from the harmonic modes at Γ. One soft mode can dominate that part in a cell.", "known_error": "These weren't themselves checked against measurements. In 356 oxide cells both constants were a median 2% above those of a method in VASP, whose static constant erred by about 25% against measured oxides. That one was 1.6 to 1.8 times too high for five of nine films with much La or Zr, and only 0.4 to 0.6 of the four highest measured constants, those of Nb₂O₅, SrTa₂O₆, LaLuO₃ and a bismuth borate.", "electronic_dielectric_constant": 2.2, "static_dielectric_constant": 5.37, "mean_born_charges_e": {"B": 2.01, "Na": 1.06, "O": -1.58, "Si": 3.06}}, "notes_on_the_results": {"caution": ["In this cell, as last relaxed in r²SCAN+rVV10 by our DFT code, boron has only two neighbours within 2 Å at 1 of 3 sites. The learned potential's fast quench often leaves such atoms, which a real glass needn't have. In r²SCAN+rVV10, cells with them typically have a harmonic mode at 1,800 to 2,100 cm⁻¹, which cells without them lack."]}, "run_times": ["r²SCAN+rVV10 relaxation, perturbation theory with a field and Allen–Feldman sums in our DFT code (96 atoms): 396 s on 16 vCPUs (AMD EPYC)."]}